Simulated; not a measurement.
{"formula": "Mg3Sb2", "space_group": "P-3m1", "property": "surface energy and band edges", "of": {"face": "(0 1 -1 1)", "termination": "Sb, with Mg at 1.40 Å beneath it as cut"}, "method": {"name": "r²SCAN+rVV10 on a slab, with HSE06 for the band edges that are marked so", "program": "dft", "known_error": "In our tests on ten faces, ionisation energies were on average 0.4 eV off in HSE06 and 0.8 in r²SCAN, and up to 1.1 and 1.7 too low (MgO), and seven faces' affinities 0.3 and 0.4 eV off on average, and up to 0.9 and 1.2; the surface energy is untested."}, "notes": ["The cut breaks 16.0 Mg–Sb (2.81 to 3.10 Å) and 2.7 Mg–Mg (3.26 Å) bonds per nm², for the two new faces together.", "The Mg–Mg pairs were taken for bonds by their distances alone. Here those atoms are at most weakly bonded to each other, so those pairs are better read as contacts.", "The slab is bare and stoichiometric. A learned potential (PET-OMat) chose its cut and starting positions, from which r²SCAN+rVV10 relaxed it, with its middle held. A reconstruction may have been missed.", "The remaining notes are on the crystal's structure and ground state.", "A real form can lie above another if it is made at high pressure or temperature. DFT can also misrank two forms, as r²SCAN puts rutile above anatase, and hcp Co above bcc.", "Without spin–orbit coupling, a narrow gap in r²SCAN+rVV10 of a compound of Sb, Te, Hg or Tl can be too wide as well as too narrow.", "With spin–orbit coupling a gap in r²SCAN+rVV10 is usually too narrow, so it needn't be nearer the real one than the gap without."], "caution": "The crystal's structure or ground state is in some doubt; see the notes after the results.", "structure": {"cell": {"a": 4.554, "c": 7.216}, "sites": [["Mg", "1a", 0, 0, 0], ["Mg", "2d", "1/3", "2/3", 0.3666], ["Sb", "2d", "1/3", "2/3", 0.7721]], "relaxed_in": "r²SCAN+rVV10", "starting_structure": "a measured one from the Crystallography Open Database", "slab": {"atoms": 35, "thickness_A": 24.2, "surface_cell": {"a": 4.55, "b": 8.53, "gamma": 105.5}}}, "values": {"surface_energy_J_per_m2": 0.71, "ionisation_energy_eV": 5.13, "electron_affinity_eV": 4.57, "ionisation_energy_hse06_eV": 5.18, "electron_affinity_hse06_eV": 4.56, "gap_at_face_eV": 0.56, "tensile_surface_stress_averaged_over_directions_N_per_m": -0.2, "outer_atoms_move_out_from_slab_middle_A": {"Sb": 0.17}}, "measured": ["Measured on Mg3Sb2 (P-3m1): electron affinity 3 eV.", "Measured on Mg3Sb2 (P-3m1): ionisation energy 3.8 eV (photoemission threshold)."], "ground_state": {"method": "r²SCAN+rVV10", "program": "dft", "energy_above_hull_meV_per_atom": 7, "magnetic_order": "none"}, "notes_on_the_results": {"notes": ["The values leave out spin–orbit coupling, which takes the crystal's gap from 0.56 to 0.44 eV, and can move both band edges.", "The remaining notes are on the crystal's structure and ground state.", "The crystal lies 7 meV per atom above another structure of this formula, one from the Materials Project in space group Ia-3."]}, "run_times": {"this_property": ["The learned potential PET-OMat, first guess at the structure, which DFT may not use (5 atoms): 13 s on 4 vCPUs (AMD EPYC).", "The learned potential PET-OMat, screening and relaxations of candidate slabs, 3 runs (at most 128 atoms): from 32 s (1 face) to 3.1 min (12 faces) on 16 vCPUs, summing to 4.8 min.", "r²SCAN+rVV10 relaxation in a fixed cell, 6 runs (cell with vacuum): from 8 s (15 atoms, 25 k-points, 2 steps) to 28 s (35 atoms, 15 k-points, 5 steps) on 16 vCPUs (AMD EPYC), summing to 1.9 min.", "r²SCAN+rVV10 relaxation in a fixed cell, 2 runs (cell with vacuum): 6 s (10 atoms, 25 k-points, 3 steps) and 19 s (20 atoms, 15 k-points, 5 steps) on 4 vCPUs (AMD EPYC 9R45).", "r²SCAN+rVV10 single point, 7 runs (cell with vacuum): from 9 s (25 atoms, 8 k-points) to 33 s (35 atoms, 28 k-points) on 16 vCPUs (AMD EPYC), summing to 2.5 min.", "r²SCAN+rVV10 single point, 9 runs: from 7 s (5 atoms, 280 k-points) to 33 s (20 atoms, 28 k-points, cell with vacuum) on 4 vCPUs, summing to 2.5 min.", "r²SCAN+rVV10 single point with band energies, 4 runs (cell with vacuum): from 11 s (15 atoms, 49 k-points, bands at 12 k-points) to 54 s (35 atoms, 28 k-points, bands at 29 k-points) on 16 vCPUs (AMD EPYC), summing to 2.5 min.", "r²SCAN+rVV10 single point with band energies, 2 runs (5 atoms, bands at 1 k-point): 7 s (144 k-points) and 7 s (196 k-points) on 4 vCPUs (AMD EPYC).", "HSE06 single point with band energies (5 atoms, 144 k-points, bands at 2 k-points): 11 s on 16 vCPUs (AMD EPYC).", "HSE06 single point, 4 runs (cell with vacuum): from 25 s (10 atoms, 16 k-points) to 18 min (25 atoms, 8 k-points) on 16 vCPUs (AMD EPYC), summing to 37 min.", "Together these used 13 vCPU-hours.", "These runs were for 4 cuts of its faces together."]}}